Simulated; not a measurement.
{"step": "Ru(cyclo[CH2CHCHCHCHCH])(C6H6)* → Ru(C6H6)* + cyclo[CH2CHCHCHCHCH]*", "abbreviations": {"C6H6": "benzene, C6H6"}, "face": "Ru(10-11)", "about": "Part of a network of reactions for the thermal atomic layer deposition of Ru on itself. The slab was cut from the crystal at rev-vdW-DF2's lattice (a = 2.711, c = 4.276 Å), and is 6.5 Å thick, with its lowest 50% of atoms held. In rev-vdW-DF2 its surface energy is 10% above that of the lowest face that was tried, (0001). In rev-vdW-DF2's tests of this slab with Cl, CO and an adatom, a finer k-mesh than the energies' moved an energy of adsorption by up to 0.02 eV (1.0%), a wider cell (where the site was the same) by 0.008 eV (0.4%), and more held layers by 0.09 eV (4.8%), where the percentages are of those energies' mean size.", "method": "Plane-wave PAW DFT in our DFT code. rev-vdW-DF2 made the structures and vibrations, from starts that learned potentials proposed, and r²SCAN+rVV10, optB88-vdW and RPBE are single points on those structures. optB88-vdW is close kin to rev-vdW-DF2, so their agreement shows little, and RPBE has no dispersion, so it binds large fragments too weakly. A star marks what is adsorbed. Each fragment is alone in its cell on a clean face, where a film that grows is crowded and rough. Energies are electronic, with no zero-point energy unless they say so. The slab is Ru96, with its lowest 48 atoms held, in a cell of 1.59 nm² by 25 Å, with a dipole correction. Its k-mesh is 2×2 shifted for structures and 2×2 shifted for energies, which are extrapolated from a Gaussian smearing of 0.2 eV. Each energy had a search for lower electronic states. rev-vdW-DF2's also tested for a magnet, and the other methods have spin only where it found one. Wavenumbers are with the slab held still, so by the reduced mass the stretch of a bond to one of its atoms is too low, by up to about half where that atom is much the lighter. Reactants and products are each at their lowest found, and apart, from runs that aren't among those timed here. Atoms count as bonded within 1.22 times the sum of their covalent radii plus 0.1 Å, and hollows of different stacking aren't told apart.", "search": "The learned potential PET-MAD began 32 scans, and refined the lowest, which it also tried at 24 other places. Another learned potential climbed from 32 copies of the lowest tops. DFT tried 2 of the lowest paths, and a lower one may exist. Moves between sites and conformers are taken to be faster than the step. One calculator jumped between all these structures, which is the likely cause of any warning on its trajectory's energy.", "known_errors": ["Against 15 barriers of small molecules on Ru, Rh, Ir and NiAl, derived from measurements (three are those of functionals that match molecular beams, one of them RPBE), the mean absolute error was 0.41 eV (46% of the mean size) in rev-vdW-DF2, 0.50 (55%) in r²SCAN+rVV10, 0.35 (39%) in optB88-vdW and 0.16 (18%) in RPBE. On average rev-vdW-DF2 put the 7 from the gas 0.56 eV (77%) too low, the 5 splittings on the surface 0.29 eV (31%) too low and the 3 recombinations 0.28 eV (22%) too high. In rev-vdW-DF2, 29 differences between them of over 0.2 eV (0.87 on average) were 58% off, and 86% had the right sign. So rev-vdW-DF2 missed our pass mark (0.2 eV and 25%, with differences under 50% off and 85% right in sign). RPBE met it. Trends between faces are barely tested. No measured case had a halogen, a precursor or a large ligand, or was on Mo or a silicide.", "In all 26 whole reactions that were checked against tabulated enthalpies (of metal halides, carbonyls and RuO₄), all four methods put the way from the gaseous precursor to the film too far uphill, by a mean 1.6 to 1.9 eV a molecule (47% to 57% of the mean size). Their spread doesn't show this error, and how it's shared among the steps is unknown.", "A random 162 steps were searched again on PET-MAD alone, about three times as hard and from another seed. In rev-vdW-DF2 its top was over 0.1 eV lower (about 14% of a typical barrier) in 24, and that much higher in 11. Only 10 of the lower ones were converged saddles that lead to the products, and those were at most 0.5 eV lower.", "As a test of the program alone, VASP made r²SCAN+rVV10 single points on the same structures for 1099 steps of smaller fragments without spin. Its barriers differed from our DFT code's by a mean 0.004 eV (0.6% of their mean size), and by at most 0.03."], "outcome": "The top is a saddle that was converged on DFT's forces, with a negative curvature along its mode. DFT relaxations from its two sides gave the structures before and after it. Those could stop at 0.05 eV/Å, so either may be a shelf and no true minimum.", "top_above_the_reactants_eV": {"rev-vdW-DF2": 0.26, "r²SCAN+rVV10": 0.26, "optB88-vdW": 0.29, "RPBE": 0.36, "range": "0.10 eV, 34% of their mean size (0.03 eV without RPBE)"}, "reaction_energy_eV": {"rev-vdW-DF2": -0.17, "r²SCAN+rVV10": -0.19, "optB88-vdW": -0.11, "RPBE": -0.01, "range": "0.18 eV, 150% of their mean size (0.08 eV without RPBE)", "signs": "too near zero to tell"}, "rates": {"about": "By transition-state theory, at kT/h over the highest in free energy of the top and the two sides, with no tunnelling, diffusion or count of equivalent paths. Where two fragments meet, a constant is per site, and is to be multiplied by both coverages. The adsorbate's atoms vibrate harmonically on a rigid slab, with imaginary modes and those under 50 cm⁻¹ raised to that, which understates the entropy of what is loosely bound.", "°C": [200, 300, 400], "forward": {"rev-vdW-DF2_zero_point_change_to_the_top_eV": -0.05, "rev-vdW-DF2_prefactor_over_the_top_at_300_°C_per_s": "6.3e+12", "log10_rate_constant_per_s": {"rev-vdW-DF2": [10.5, 11.0, 11.3], "r²SCAN+rVV10": [10.5, 11.0, 11.3], "optB88-vdW": [10.2, 10.7, 11.1], "RPBE": [9.4, 10.1, 10.5], "range": [1.1, 0.9, 0.8], "range_without_RPBE": [0.3, 0.3, 0.2]}}, "backward": {"rev-vdW-DF2_zero_point_change_to_the_top_eV": 0.0, "rev-vdW-DF2_prefactor_over_the_top_at_300_°C_per_s": "3.9e+12", "log10_rate_constant_per_s": {"rev-vdW-DF2": [8.0, 8.8, 9.4], "r²SCAN+rVV10": [7.8, 8.7, 9.3], "optB88-vdW": [8.3, 9.1, 9.6], "RPBE": [8.5, 9.2, 9.8], "range": [0.7, 0.5, 0.5], "range_without_RPBE": [0.5, 0.4, 0.3]}}}, "in_rev-vdW-DF2": {"apart": {"Ru(cyclo[CH2CHCHCHCHCH])(C6H6)*": "Ru to 5 Ru; C to 1 Ru (×9)", "Ru(C6H6)*": "Ru to 4 Ru; C to 1 Ru (×5)", "cyclo[CH2CHCHCHCHCH]*": "C to 1 Ru (×5)"}, "along_the_path": {"before": {"eV_against_the_top_on_the_structures_mesh": -0.24, "parting_Ru1–C11_Å": 2.15, "bonded": "Ru to 5 Ru; C to 2 Ru (×2); C to 1 Ru (×7)"}, "top": {"eV_against_the_top_on_the_structures_mesh": 0.0, "parting_Ru1–C11_Å": 2.41, "bonded": "Ru to 5 Ru; C to 1 Ru (×9); C to 2 Ru"}, "after": {"eV_against_the_top_on_the_structures_mesh": -0.08, "parting_Ru1–C11_Å": 3.16, "bonded": "Ru to 4 Ru; C to 2 Ru (×3); C to 1 Ru (×7)"}}, "at_the_top": {"bonds_to_the_slab_Å": {"Ru1–Ru(s)": [2.37, 2.38, 2.78, 2.8, 2.9], "C2–Ru(s)": [2.3], "C4–Ru(s)": [2.3, 2.41], "C6–Ru(s)": [2.14], "C11–Ru(s)": [2.33], "C13–Ru(s)": [2.17], "C15–Ru(s)": [2.44], "C17–Ru(s)": [2.26], "C21–Ru(s)": [2.24], "C23–Ru(s)": [2.47], "C25–Ru(s)": [2.11]}, "own_bonds_Å": {"C2–C4": 1.47, "C4–C6": 1.45, "C6–C8": 1.51, "Ru1–C11": 2.41, "C8–C11": 1.53, "C2–C13": 1.45, "C11–C13": 1.45, "C15–C17": 1.43, "Ru1–C19": 2.11, "C17–C19": 1.47, "C19–C21": 1.47, "C21–C23": 1.43, "C15–C25": 1.45, "C23–C25": 1.45}, "bader_charge_e": -0.77, "bader_charges_e": {"Ru1": 0.24, "C2": -0.14, "C4": -0.19, "C6": -0.11, "C8": 0.06, "C11": -0.19, "C13": -0.11, "C15": -0.12, "C17": -0.11, "C19": -0.13, "C21": -0.11, "C23": -0.12, "C25": -0.11}, "work_function_eV": {"clean": 5.2, "with_it": 4.04}, "d_band_centre_of_the_bonded_atoms_when_clean_eV": -1.38, "largest_move_of_a_slab_atom_Å": 0.24, "wavenumbers_cm-1": "79i 55 87 108 121 136 149 186 192 232 261 264 269 313 364 369 398 428 451 492 510 538 549 569 593 673 744 752 760 770 780 796 810 818 847 854 872 875 897 910 916 921 944 981 991 1038 1046 1084 1101 1102 1107 1152 1233 1257 1261 1306 1308 1333 1341 1345 1351 1364 1368 1408 1408 2796 2821 2853 2901 2909 2931 2932 2937 2957 3008 3043 3053 3060", "structure_Å": "Ru1 0.00 0.00 1.45; C2 3.03 -3.50 1.83; H3 3.96 -3.96 2.21; C4 1.86 -4.40 1.78; H5 2.09 -5.48 1.94; C6 0.55 -3.94 2.23; H7 -0.12 -4.71 2.62; C8 0.47 -2.62 2.96; H9 -0.56 -2.23 2.89; H10 0.66 -2.78 4.04; C11 1.49 -1.60 2.45; H12 1.55 -0.67 3.05; C13 2.82 -2.10 2.16; H14 3.70 -1.52 2.44; C15 -2.02 3.32 1.96; H16 -1.87 4.40 2.09; C17 -0.99 2.44 2.40; H18 -0.10 2.89 2.85; C19 -1.30 1.05 2.75; H20 -0.88 0.68 3.70; C21 -2.62 0.54 2.38; H22 -2.94 -0.42 2.81; C23 -3.65 1.43 1.94; H24 -4.70 1.12 2.07; C25 -3.40 2.86 1.83; H26 -4.19 3.54 2.15; Ru(s) -0.56 -1.50 -0.30; Ru(s) 1.39 0.84 -0.29; Ru(s) 2.05 -1.63 0.19; Ru(s) -0.63 2.41 0.17; Ru(s) -2.46 0.20 0.17; Ru(s) 4.12 -3.43 -0.19; Ru(s) 2.44 -5.55 -0.25; Ru(s) 0.38 -3.89 0.10; Ru(s) -3.34 2.80 -0.28"}}, "notes": ["Whatever has over nine atoms other than H is in a wider cell than the rest. Each energy is taken against its own cell's clean slab."], "doubts": ["Some of these results are doubtful; see the notes after them."], "notes_on_the_results": {"doubts": ["Ru(cyclo[CH2CHCHCHCHCH])(C6H6)* has a ring that lies on the slab, and holds its Ru by only one carbon, so it's well on the way to splitting.", "Ru(C6H6)* has a ring that lies on the slab, and holds its Ru by only one carbon, so it's well on the way to splitting."]}, "run_times": ["a search for a fragment's poses with the learned potential PET-MAD (122 atoms): 1,721 s on 16 vCPUs (Intel Xeon).", "a search for a step's saddles with the learned potential PET-MAD (122 atoms): 2,940 s on 16 vCPUs (AMD EPYC).", "rev-vdW-DF2 search for a saddle and its ends in our DFT code, with the learned potential PET-MAD choosing the steps, 2 runs (122 atoms): 1,489 to 3,585 s each on 16 vCPUs (AMD EPYC, Intel Xeon).", "rev-vdW-DF2 relaxation of a slab in our DFT code (96 atoms): 107 s on 16 vCPUs (Intel Xeon).", "rev-vdW-DF2 single point on a slab in our DFT code, with a search for lower electronic states, 3 runs (96 to 122 atoms): 45 to 613 s each on 16 vCPUs (AMD EPYC, Intel Xeon).", "r²SCAN+rVV10 single point on a slab in our DFT code, with a search for lower electronic states, 2 runs (96 to 122 atoms): 422 to 864 s each on 16 vCPUs (Intel Xeon).", "optB88-vdW single point on a slab in our DFT code, with a search for lower electronic states, 2 runs (96 to 122 atoms): 58 to 81 s each on 16 vCPUs (AMD EPYC).", "RPBE single point on a slab in our DFT code, with a search for lower electronic states, 2 runs (96 to 122 atoms): 39 to 218 s each on 16 vCPUs (AMD EPYC, Intel Xeon).", "searches for saddles and their ends with a learned potential, and not DFT (122 atoms): 44 s on one shared H100.", "rev-vdW-DF2 force constants of an adsorbate by finite differences in our DFT code, 5 runs (122 atoms): 962 to 3,016 s each on 16 vCPUs (AMD EPYC, Intel Xeon)."]}